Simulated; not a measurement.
{"formula": "BiSBr", "space_group": "Pnma", "property": "the band gap in LAK, TASK, mTASK or HLE17, semilocal stand-ins for a hybrid", "method": {"name": "a meta-GGA made for gaps, starting from the crystal as relaxed in r²SCAN+rVV10", "program": "VASP 6.6.1", "settings": {"functional": "mTASK"}, "run_in": "mTASK", "in_general": "Each meta-GGA is self-consistent on the ground state's structure and magnetic order, without spin–orbit coupling. In our tests against measured gaps, mean errors for s–p semiconductors and wide-gap insulators were: TASK +0.1 and −0.5 eV, mTASK +0.4 and +0.5, LAK −0.2 and −2.4, HLE17 −0.3 and −1.7, and r²SCAN −0.6 and −2.5. All were low for oxides with empty d shells, and TASK averaged −0.7 in oxides and fluorides. VASP gives the levels, and our own scripts find the band edges. Any check in GPAW calls Libxc through a wrapper of our own for LAK and HLE17, and makes some of its PAW files afresh.", "caveats": ["With Tl, Pb or Bi, mTASK's gaps lay 1.0 eV over the measured ones on average in our six tests, partly for want of spin–orbit coupling."]}, "notes": ["With Tl, Pb or Bi, mTASK's gaps lay 1.0 eV over the measured ones on average in our six tests, partly for want of spin–orbit coupling."], "structure": {"cell": {"a": 8.23, "b": 4.06, "c": 9.821}, "sites": [["Bi", "4c", 0.1366, 0.25, 0.132], ["S", "4c", 0.3344, 0.25, 0.4483], ["Br", "4c", 0.0106, 0.25, 0.6742]], "relaxed_in": "r²SCAN+rVV10", "starting_structure": "a calculated one from the Materials Project"}, "values": {"band_gap_in_mTASK_in_eV": 3.17, "excess_of_the_least_direct_gap_over_the_band_gap_in_mTASK_in_eV": 0.04}, "notes_on_the_results": {"notes": ["Band gap in mTASK, by VASP, on the structure that r²SCAN+rVV10 gave: 3.17 eV, indirect, from a point near k = (0, 0.14, 0) to a point near k = (0.18, 0, 0.26). The least direct gap is 3.21 eV, at Γ. Here k is in the reciprocal axes of the conventional cell.", "Band gap in r²SCAN+rVV10 itself, by our DFT code in the ground state: 2.27 eV, indirect, from a point near k = (0, 0.19, 0) to a point near k = (0.22, 0, 0.36)."]}, "run_times": {"this_calculation": ["VASP, mTASK ground state and band-edge search (12 atoms, 36 k-points): 6.2 min on 16 vCPUs (AMD EPYC)."]}}